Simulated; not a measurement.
{"formula": "Ag5Co2F12", "space_group": "C2/m", "property": "effective masses", "method": {"name": "r²SCAN+U without spin–orbit coupling or phonons, as the bare bands' conductivity masses, averaged over each edge's carriers at 300 K", "program": "The DFT code and BoltzTraP2 26.3.1"}, "notes": ["A carrier's mass is the harmonic mean over directions.", "The distance to the next band is the least at one k-point, among the states within 0.1 eV of the edge.", "The moments are held in their order, which a real crystal may have lost at 300 K. Another order, even of nearly the same energy, can halve or double a heavy mass.", "Values are capped at 50 mₑ. A heavier mass is only rough, and the interpolation's noise can make it far too light.", "These masses can depend strongly on the U, and with the same U two codes differed by a quarter in one of our tests. Real carriers in such a crystal may hop as small polarons, which are left out.", "The remaining notes are on the crystal's structure and ground state.", "r²SCAN+U can choose the wrong magnetic order, or give one to a crystal that really has none."], "caution": "Some of these results are doubtful; see the notes after them.", "values": {"electron_mass_mₑ": "over 50", "electron_masses_by_direction_mₑ": {"along b": 33, "at 7° from the normal to the ab plane": "over 50", "at 7° from a": "over 50"}, "electron_density_of_states_mass_mₑ": 23, "effective_density_of_conduction_states_at_300_K_per_cm3": 2.9e+21, "distance_to_the_next_conduction_band_of_its_spin_eV": 0.0, "hole_mass_mₑ": 4.5, "hole_masses_by_direction_mₑ": {"along b": 1.6, "at 23° from the normal to the ab plane": 36, "at 2° from [10−1]": "over 50"}, "hole_density_of_states_mass_mₑ": 5.5, "effective_density_of_valence_states_at_300_K_per_cm3": 3.3e+20, "distance_to_the_next_valence_band_of_its_spin_eV": 0.19}, "structure": {"cell": {"a": 12.495, "b": 6.1, "c": 7.482, "beta": 108.69}, "sites": [["Ag", "2a", 0, 0, 0], ["Ag", "4i", 0.2948, 0, 0.106], ["Ag", "4i", 0.3007, 0, 0.6908], ["Co", "4h", 0, 0.2487, 0.5], ["F", "4i", -0.0063, 0, 0.3292], ["F", "4i", 0.5037, 0, 0.6759], ["F", "8j", 0.1345, 0.2344, 0.0663], ["F", "8j", 0.1549, 0.2637, 0.5726]], "relaxed_in": "r²SCAN+U (U = 2.3 eV on Co)", "starting_structure": "a calculated one from the Alexandria database"}, "ground_state": {"method": "r²SCAN+U", "program": "dft", "energy_above_hull_meV_per_atom": 21, "magnetic_order": "antiferromagnetic"}, "notes_on_the_results": {"notes": ["Electrons: 33.0 mₑ along b, 150 at 7° from the normal to the ab plane and 280 at 7° from a, with a harmonic mean of 74. Their density-of-states mass, with all bands and valleys, is 23.5 mₑ. At the edge's own wavevector, the next band of its spin lies 0.02 eV higher. Among the states within 0.1 eV of the edge, that vertical distance falls to zero.", "Holes: 1.61 mₑ along b, 35.7 at 23° from the normal to the ab plane and 64 at 2° from [10−1], with a harmonic mean of 4.50. Their density-of-states mass, with all bands and valleys, is 5.55 mₑ. At the edge's own wavevector, the next band of its spin lies 0.28 eV lower. Among the states within 0.1 eV of the edge, that vertical distance falls to about 0.19 eV.", "The gap of these bands, 0.17 eV, is well under HSE06's, 1.56, but HSE06 can overstate the gaps of such compounds, so either may be the nearer.", "The real crystal may be a metal, without these band edges.", "The magnetic cell is twice as large as the crystal's primitive cell. That folds the bands, so the next band can be the same one, brought from another wavevector.", "The remaining notes are on the crystal's structure and ground state.", "The crystal has moments on Ag, which has no U, and in our tests on such compounds so narrow a gap in r²SCAN+U was typically a seventh of HSE06's."], "on_the_method": {"known_error": "We have no test on magnets or on bands as narrow as its electrons' and holes', whose masses depend strongly on the functional and the U, and whose real carriers often hop as small polarons."}}, "run_times": {"this_property": ["r²SCAN+U single point with band energies, 8 runs (38 atoms, 168 k-points, spin-polarised): from 1.9 min (bands at 36 k-points) to 4.0 min (bands at 185 k-points) on 16 vCPUs (AMD EPYC), summing to 24 min.", "BoltzTraP2, band interpolation and Boltzmann transport (38 atoms, 18 bands, 435 irreducible k-points): 6 s on 4 vCPUs (Intel Xeon).", "Together these used 6.5 vCPU-hours."]}}